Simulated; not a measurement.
{"material": "amorphous SiO₂/largely crystalline HfO₂ with an oxide layer of 50% Mg and 50% Y", "family": "dipole layers between amorphous silica and largely crystalline hafnia", "design": {"dopant": "Mg", "codopant": "Y", "share": 50}, "added_cations_1e14_per_cm2": {"Mg": 3.63, "Y": 3.63}, "method": "Learned potentials made this structure. NEP89 quenched the two films, and PET-MAD relaxed them, and then, with every mass set to 25 u, melted the middle of the stack at 5000 K, held it at 3200 K for 4.5 ps, cooled it to 1400 K in 9 ps and then to 100 K, and relaxed it. r²SCAN at 500 eV (PAW, Γ point, dipole correction) then relaxed it for up to 12 steps, towards 0.12 eV/Å. Atoms tagged 0 stayed where the potentials put them, and those tagged 2 moved as one body. The undoped stacks' and crystalline oxides' values were calculated beforehand in the DFT code, with the same PAW files. A threshold shift is the vacuum step of a blank, which is the same stack with a layer of HfO₂, less this stack's.", "check_against_measurements": "This method missed its check: for six elements, differences between mean shifts were 0.32 V off, where 0.25 was allowed and predicting no change gives 0.44. That supports a large change's direction, and not its size. The other quantities are unchecked. Measured with Y alone, in other stacks: −0.14 V for 0.1 nm of its oxide, and −0.22 V for 0.7 nm (Zheng et al., IEEE Transactions on Electron Devices, 2022).", "limits": "There is no silicon channel, gate metal or fixed charge, and the layer was put at the interface by hand. The potentials have no explicit long-range electrostatics. PET-MAD's energies favour large dipoles more than r²SCAN's do, so it probably exaggerates differences between layers. The slab's free faces can set its gap. The melt's height is fixed by an assumed volume for each oxide, which the added thickness mostly repeats.", "note": "This is one small glass. Its step scatters from glass to glass by 0.6 to 1.2 V, depending on the layer, so only the mean of many is a prediction. A state's shares are as the DFT code divides it among the atoms, and another division would give other shares.", "zero_of_the_shifts": "The blank only adds HfO₂ to HfO₂, which should shift nothing, yet its vacuum step lies 0.26 ± 0.05 V from that of the stack with no layer, for an unknown cause. So the zero of these shifts is unsure by about that much, and those from the blank were mostly more negative than the measured ones.", "threshold_shift_of_all_cells_V": {"mean": -0.422, "standard_error": 0.072, "cells": 128, "mean_from_the_stack_with_no_layer": -0.158}, "r2SCAN": {"vacuum_step_hafnia_less_silica_eV": -3.066, "slab_gap_eV": 2.733, "highest_filled_state_shares": {"O": 0.95, "Si": 0.04, "Hf": 0.0, "Y": 0.0, "Mg": 0.01}, "lowest_empty_state_shares": {"O": 0.4, "Si": 0.0, "Hf": 0.6, "Y": 0.0, "Mg": 0.0}, "threshold_shift_V": 1.063, "largest_force_left_eV_per_angstrom": 0.11, "dopants": {"Mg": {"effective_coordination_number": 3.9, "oxygen_bond_angstrom": 2.008, "share_of_its_oxygens_on_Si": 0.73, "share_of_its_oxygens_on_Hf": 0.4}, "Y": {"effective_coordination_number": 5.37, "oxygen_bond_angstrom": 2.297, "share_of_its_oxygens_on_Si": 0.67, "share_of_its_oxygens_on_Hf": 0.5}}, "Si_O_Si_bridges": 37, "oxygens_on_one_Si": 22, "O_O_bonds": 0}, "structure_from_the_learned_potentials": {"cell_angstrom": [10.5, 10.5, 29.0], "elements": "O O Si O Si Si Si O O O O Si O O O O O O O Si O Si O Si O Si Si O O Si O Si O O O O O Si O O Si O Si Si O O Si O O O O Si Si O O O Si O Si O O O O O O O O Si O Si Si O Hf O O Hf O Hf O O Hf O Hf O O O O O Hf Hf O O Hf O O O O Hf O O Hf O O O O O O O Hf Hf O O O O Hf O Hf O Hf Hf O O Hf Hf Hf O O Hf O O Hf O Hf O O O O Hf O Hf O O O O O O O O Y Mg O Mg O Mg Y Mg O O O O Y Y", "tags": "011100011011011010010101011011011011110001000101111110110001100010011101221111111222212112211211212112111122122121222221122211212222211122112121111111111111111111", "positions_angstrom": [[1.367, 3.552, 9.12], [10.137, 6.0, 11.634], [6.676, 5.156, 9.719], [5.168, 3.916, 12.627], [2.68, 0.043, 7.325], [1.785, 3.06, 7.624], [7.221, 2.867, 6.009], [4.639, 8.154, 13.131], [8.495, 8.115, 10.987], [1.906, 1.447, 7.557], [6.682, 10.148, 11.52], [3.86, 8.44, 14.48], [5.672, 4.278, 8.712], [10.311, 10.273, 14.278], [3.519, 7.126, 15.403], [3.459, 10.0, 8.671], [0.756, 3.683, 11.643], [0.466, 3.497, 6.698], [2.461, 7.602, 8.65], [1.216, 3.924, 14.815], [6.526, 1.433, 5.607], [0.858, 9.4, 13.316], [8.234, 2.994, 7.361], [7.934, 9.594, 10.566], [9.153, 5.465, 6.631], [6.704, 3.786, 12.312], [6.09, 3.025, 16.815], [6.089, 9.77, 6.841], [9.204, 0.031, 10.888], [6.503, 0.754, 12.774], [8.081, 5.749, 8.949], [0.305, 10.432, 10.546], [7.575, 4.522, 13.509], [5.876, 3.805, 6.222], [7.279, 0.127, 14.037], [0.662, 1.411, 10.139], [5.813, 6.193, 10.565], [1.033, 5.225, 12.122], [10.291, 7.312, 7.944], [7.688, 7.738, 7.419], [4.943, 3.433, 7.532], [6.538, 3.085, 18.424], [8.811, 6.591, 7.752], [9.366, 3.856, 6.479], [3.839, 0.305, 6.177], [3.784, 8.406, 10.771], [5.399, 0.698, 6.574], [2.416, 5.854, 11.706], [8.212, 7.044, 13.285], [7.27, 2.195, 12.623], [2.22, 8.993, 14.193], [9.336, 7.293, 12.138], [7.781, 5.892, 14.351], [5.242, 8.067, 8.631], [7.269, 4.079, 10.836], [0.994, 5.139, 13.79], [3.756, 8.474, 9.203], [8.5, 3.417, 5.089], [6.584, 8.789, 8.009], [2.934, 2.332, 11.087], [0.01, 8.115, 12.907], [1.533, 9.385, 7.028], [3.312, 3.668, 7.322], [7.314, 9.8, 9.058], [7.37, 2.877, 15.934], [0.505, 9.265, 9.421], [5.182, 1.82, 7.764], [9.903, 9.776, 15.822], [6.565, 6.665, 15.142], [1.52, 2.75, 10.535], [1.046, 8.33, 8.207], [1.176, 10.165, 11.937], [8.359, 9.523, 22.376], [4.861, 0.458, 23.904], [4.436, 1.28, 19.727], [1.274, 0.198, 18.531], [3.122, 4.05, 18.376], [6.666, 5.028, 19.534], [8.308, 9.314, 20.222], [4.786, 9.111, 20.218], [10.017, 2.912, 19.736], [10.106, 5.391, 22.095], [1.354, 4.272, 22.381], [3.109, 0.135, 22.092], [3.107, 5.382, 22.086], [0.289, 6.929, 17.745], [10.109, 0.14, 22.084], [8.416, 6.88, 19.277], [1.508, 5.326, 18.522], [6.608, 6.858, 23.477], [1.356, 0.457, 23.905], [2.924, 9.378, 18.122], [3.274, 3.072, 16.54], [1.354, 2.899, 23.855], [1.354, 6.755, 20.032], [2.658, 3.051, 14.572], [4.853, 2.9, 23.859], [9.015, 5.927, 17.332], [3.106, 2.856, 21.899], [8.358, 1.601, 20.024], [6.286, 1.914, 20.033], [8.355, 5.711, 23.911], [2.615, 1.587, 17.773], [1.449, 9.314, 20.211], [3.025, 6.766, 18.072], [10.124, 1.556, 18.213], [10.107, 8.114, 21.898], [6.607, 8.112, 21.894], [6.554, 8.411, 19.51], [10.108, 6.861, 23.483], [4.858, 5.709, 23.9], [6.526, 0.174, 18.73], [10.109, 2.864, 21.897], [8.345, 4.197, 20.309], [3.108, 6.856, 23.473], [3.108, 8.108, 21.89], [10.109, 1.607, 23.478], [6.609, 0.139, 22.087], [6.608, 1.605, 23.482], [2.989, 2.643, 19.807], [0.858, 9.969, 16.532], [8.359, 0.457, 23.905], [1.358, 9.522, 22.376], [3.108, 1.605, 23.483], [10.114, 7.888, 19.795], [5.081, 3.881, 20.3], [8.357, 8.152, 23.85], [3.054, 8.055, 19.733], [4.857, 8.15, 23.848], [8.36, 2.899, 23.852], [4.857, 4.268, 22.38], [6.608, 5.387, 22.089], [8.358, 4.274, 22.382], [9.234, 8.314, 15.879], [5.005, 4.23, 16.446], [5.474, 6.65, 19.448], [1.36, 8.151, 23.849], [4.859, 9.522, 22.376], [1.301, 1.569, 20.059], [8.561, 0.268, 18.526], [1.36, 5.71, 23.906], [1.298, 4.086, 20.204], [6.603, 2.86, 21.901], [10.068, 4.464, 18.265], [4.988, 1.803, 16.702], [8.673, 0.244, 16.358], [4.902, 0.865, 12.812], [10.071, 9.44, 18.546], [5.146, 6.457, 16.906], [4.617, 9.656, 11.862], [4.71, 9.392, 15.488], [3.786, 2.611, 12.732], [6.427, 8.316, 17.515], [4.209, 6.568, 11.593], [1.85, 7.975, 16.521], [4.532, 0.217, 17.856], [1.658, 4.507, 16.338], [7.085, 5.408, 17.633], [8.936, 5.539, 15.437], [0.01, 2.894, 14.882], [8.661, 1.977, 14.586], [6.963, 8.896, 15.387]]}, "structure_after_r2SCAN": {"cell_angstrom": [10.5, 10.5, 29.0], "elements": "O O Si O Si Si Si O O O O Si O O O O O O O Si O Si O Si O Si Si O O Si O Si O O O O O Si O O Si O Si Si O O Si O O O O Si Si O O O Si O Si O O O O O O O O Si O Si Si O Hf O O Hf O Hf O O Hf O Hf O O O O O Hf Hf O O Hf O O O O Hf O O Hf O O O O O O O Hf Hf O O O O Hf O Hf O Hf Hf O O Hf Hf Hf O O Hf O O Hf O Hf O O O O Hf O Hf O O O O O O O O Y Mg O Mg O Mg Y Mg O O O O Y Y", "tags": "011100011011011010010101011011011011110001000101111110110001100010011101221111111222212112211211212112111122122121222221122211212222211122112121111111111111111111", "positions_angstrom": [[1.367, 3.552, 9.12], [10.182, 5.955, 11.581], [6.71, 5.108, 9.704], [5.213, 3.759, 12.546], [2.68, 0.043, 7.325], [1.785, 3.06, 7.624], [7.221, 2.867, 6.009], [4.735, 8.173, 13.231], [8.473, 8.036, 10.946], [1.906, 1.447, 7.557], [6.619, 9.996, 11.493], [3.782, 8.388, 14.497], [5.672, 4.278, 8.712], [10.301, 10.255, 14.168], [3.414, 6.993, 15.275], [3.459, 10.0, 8.671], [0.81, 3.638, 11.659], [0.466, 3.497, 6.698], [2.461, 7.602, 8.65], [1.161, 3.77, 14.68], [6.526, 1.433, 5.607], [0.856, 9.376, 13.212], [8.234, 2.994, 7.361], [7.91, 9.524, 10.555], [9.153, 5.465, 6.631], [6.738, 3.604, 12.199], [5.953, 2.688, 16.637], [6.089, 9.77, 6.841], [9.173, -0.047, 10.934], [6.45, 0.602, 12.725], [8.081, 5.749, 8.949], [0.26, 10.433, 10.516], [7.668, 4.29, 13.378], [5.876, 3.805, 6.222], [7.202, -0.063, 13.978], [0.541, 1.431, 10.118], [5.887, 6.126, 10.608], [1.063, 5.189, 12.1], [10.291, 7.312, 7.944], [7.688, 7.738, 7.419], [4.943, 3.433, 7.532], [6.358, 2.618, 18.254], [8.811, 6.591, 7.752], [9.366, 3.856, 6.479], [3.839, 0.305, 6.177], [3.777, 8.322, 10.772], [5.399, 0.698, 6.574], [2.46, 5.814, 11.742], [8.21, 6.869, 13.213], [7.264, 2.002, 12.512], [2.222, 8.95, 14.057], [9.332, 7.218, 12.079], [7.778, 5.657, 14.224], [5.242, 8.067, 8.631], [7.303, 3.951, 10.739], [0.982, 5.098, 13.781], [3.756, 8.474, 9.203], [8.5, 3.417, 5.089], [6.584, 8.789, 8.009], [2.909, 2.207, 10.998], [-0.02, 8.093, 12.838], [1.533, 9.385, 7.028], [3.312, 3.668, 7.322], [7.314, 9.8, 9.058], [7.263, 2.621, 15.779], [0.505, 9.265, 9.421], [5.182, 1.82, 7.764], [9.818, 9.536, 15.601], [6.47, 6.314, 14.951], [1.499, 2.701, 10.501], [1.046, 8.33, 8.207], [1.192, 10.162, 11.863], [8.19, 8.95, 22.193], [4.692, -0.115, 23.72], [4.299, 0.752, 19.535], [1.17, -0.334, 18.349], [2.968, 3.545, 18.226], [6.458, 4.536, 19.395], [8.162, 8.768, 20.034], [4.632, 8.582, 20.052], [9.882, 2.347, 19.568], [9.937, 4.818, 21.911], [1.185, 3.699, 22.197], [2.94, -0.438, 21.908], [2.938, 4.809, 21.902], [0.018, 6.404, 17.65], [9.94, -0.433, 21.9], [8.221, 6.312, 19.162], [1.366, 4.817, 18.387], [6.439, 6.285, 23.293], [1.187, -0.116, 23.721], [2.766, 8.856, 17.937], [3.136, 2.662, 16.377], [1.185, 2.326, 23.671], [1.203, 6.23, 19.877], [2.562, 2.861, 14.406], [4.684, 2.327, 23.675], [8.826, 5.276, 17.294], [2.937, 2.283, 21.715], [8.215, 1.056, 19.833], [6.146, 1.379, 19.811], [8.187, 5.138, 23.727], [2.491, 1.098, 17.558], [1.281, 8.77, 20.035], [2.81, 6.274, 17.853], [10.016, 1.025, 18.06], [9.938, 7.54, 21.714], [6.438, 7.539, 21.71], [6.4, 7.921, 19.301], [9.939, 6.288, 23.299], [4.689, 5.136, 23.716], [6.39, -0.335, 18.53], [9.94, 2.291, 21.713], [8.151, 3.646, 20.115], [2.94, 6.282, 23.29], [2.939, 7.535, 21.706], [9.94, 1.034, 23.295], [6.44, -0.434, 21.903], [6.44, 1.032, 23.298], [2.858, 2.101, 19.62], [0.76, 9.495, 16.356], [8.19, -0.116, 23.721], [1.189, 8.949, 22.192], [2.939, 1.032, 23.299], [9.953, 7.358, 19.595], [4.891, 3.37, 20.133], [8.188, 7.579, 23.666], [2.908, 7.542, 19.514], [4.688, 7.577, 23.664], [8.191, 2.326, 23.669], [4.688, 3.694, 22.196], [6.44, 4.814, 21.905], [8.189, 3.701, 22.198], [9.156, 8.098, 15.49], [4.83, 3.869, 16.294], [5.271, 6.173, 19.207], [1.191, 7.578, 23.665], [4.69, 8.948, 22.192], [1.181, 1.023, 19.89], [8.437, -0.259, 18.331], [1.191, 5.137, 23.722], [1.153, 3.54, 20.052], [6.434, 2.287, 21.718], [9.97, 3.845, 18.095], [4.864, 1.464, 16.481], [8.601, -0.045, 16.218], [4.858, 0.777, 12.802], [9.94, 8.918, 18.352], [5.021, 6.082, 16.698], [4.524, 9.594, 11.876], [4.621, 9.249, 15.597], [3.775, 2.516, 12.634], [6.408, 7.83, 17.312], [4.251, 6.5, 11.546], [1.522, 7.379, 16.257], [4.377, -0.27, 17.429], [1.596, 4.272, 16.22], [6.876, 4.898, 17.481], [8.878, 5.32, 15.369], [-0.073, 2.781, 14.741], [8.637, 1.763, 14.456], [6.886, 8.549, 15.131]]}, "run_times": ["melt and quench of 2 cells with the learned potential PET-MAD, 64 runs (162 atoms): 3,751 to 5,517 s each on 4 vCPUs (AMD EPYC).", "r²SCAN relaxation, 128 runs (162 atoms): 134 to 1,151 s each on 16 vCPUs (AMD EPYC, Intel Xeon).", "HSE06 single point, 4 runs (162 atoms): 426 to 586 s each on 16 vCPUs (AMD EPYC)."]}